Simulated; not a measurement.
{"formula": "AlN", "space_group": "F-43m", "property": "Seebeck coefficient against doping and temperature", "of": {"carriers": "holes"}, "method": {"name": "Boltzmann equation at a constant relaxation time, on r²SCAN's bands with spin–orbit coupling", "program": "The DFT code and BoltzTraP2 26.3.1"}, "notes": ["BoltzTraP2 interpolated the bands from 257 k-points that symmetry leaves distinct, and misses further points near the edges by about 1 meV.", "Each mass is that of one parabolic band with as many holes and the same conductivity or Seebeck coefficient.", "While one sign of carrier conducts, the coefficient depends on how the relaxation time changes with energy, and not on its length. The second set of values has scattering in proportion to the density of states, which in doped crystals missed measurements by more, nearly always falling short, and sometimes had the wrong sign.", "Doping only moves the Fermi level in the static crystal's bands, which is crude at 10²¹ per cm³. Phonon drag and polarons are left out, and whether the crystal can be so doped or so heated isn't calculated.", "The remaining notes are on the crystal's structure and ground state.", "The gap in r²SCAN is typically 20 to 30% too narrow, by our tests."], "caution": "Some of these results are doubtful; see the notes after them.", "values": {"net_doping_per_cm3": [1e+18, 1e+19, 1e+20, 1e+21], "seebeck_coefficient_microvolt_per_K": {"300 K": [742, 543, 346, 156], "600 K": [818, 620, 422, 228], "900 K": [866, 668, 470, 274]}, "seebeck_coefficient_with_scattering_by_density_of_states_microvolt_per_K": {"300 K": [709, 511, 315, 134], "600 K": [790, 591, 394, 201], "900 K": [834, 636, 438, 242]}, "conductivity_over_relaxation_time_1e18_per_ohm_m_s": {"300 K": [0.02, 0.2, 2.0, 20], "600 K": [0.019, 0.19, 1.9, 19], "900 K": [0.019, 0.19, 1.9, 19]}, "fermi_level_below_the_valence_band_top_eV": {"300 K": [-0.16, -0.1, -0.04, 0.04], "600 K": [-0.37, -0.25, -0.13, 0.0], "900 K": [-0.6, -0.42, -0.24, -0.05]}, "conductivity_mass_in_electron_masses": {"300 K": [1.4, 1.4, 1.4, 1.4], "600 K": [1.5, 1.5, 1.5, 1.5], "900 K": [1.5, 1.5, 1.5, 1.5]}, "seebeck_mass_in_electron_masses": {"300 K": [6.8, 6.8, 6.8, 6.5], "600 K": [6.2, 6.2, 6.2, 6.1], "900 K": [6.0, 6.0, 6.0, 6.0]}, "highest_power_factor_over_relaxation_time_1e10_W_per_m_K2_s": {"300 K": 47, "600 K": 98, "900 K": 140}, "doping_at_that_power_factor_per_cm3": {"300 K": 1e+21, "600 K": 1e+21, "900 K": 1e+21}, "seebeck_coefficient_at_that_power_factor_microvolt_per_K": {"300 K": 156, "600 K": 228, "900 K": 274}, "gap_of_these_bands_eV": 3.94}, "structure": {"cell": {"a": 4.37}, "sites": [["Al", "4a", 0, 0, 0], ["N", "4c", 0.25, 0.25, 0.25]], "relaxed_in": "r²SCAN", "starting_structure": "a calculated one from the Materials Cloud three-dimensional crystals database, as copied in the data set Massive Atomic Diversity"}, "ground_state": {"method": "r²SCAN", "program": "dft", "energy_above_hull_meV_per_atom": 24, "magnetic_order": "none"}, "notes_on_the_results": {"notes": ["The bands have a gap of 3.94 eV, against a gap of 3.94 eV without spin–orbit coupling.", "Within 0.3 eV of their top, the valence bands have maxima at Γ (one valley, shared by 2 bands) and at Γ (one valley, 0.02 eV lower).", "The highest power factor is sought among the dopings of 10¹⁷ to 10²¹ per cm³ that give the coefficient the carriers' own sign, and leave the Fermi level within 0.5 eV of the gap. At 300, 600 and 900 K it is still rising at one of those limits.", "The remaining notes are on the crystal's structure and ground state.", "The crystal lies 24 meV per atom above another structure of this formula, a measured one (COD 9008860) in space group P6_3mc."], "on_the_method": {"known_error": "In our only tests with gaps over 1 eV in r²SCAN, on three oxides and TiCoSb, whose gaps reach 2.2 eV, it fell short of all 14 measured coefficients, typically by a third."}}, "run_times": {"this_property": ["r²SCAN+SOC single point with band energies, 3 runs (2 atoms, 432 k-points): from 5 s (bands at 72 k-points) to 6 s (bands at 143 k-points) on 4 vCPUs (AMD EPYC), summing to 16 s.", "BoltzTraP2, band interpolation and Boltzmann transport (2 atoms, 8 bands, 257 irreducible k-points): 15 s on 4 vCPUs (AMD EPYC).", "BoltzTraP2, band interpolation and search for valleys (2 atoms, 8 bands, 257 irreducible k-points): 11 s on 4 vCPUs (AMD EPYC).", "Together these used 2.8 vCPU-minutes."]}}